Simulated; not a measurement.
{"material": "amorphous Ge₀.₆Ti₀.₄O₂ on GaN", "family": "amorphous insulators on GaN and silicon carbide", "design": {"channel": "GaN", "host": "Ge", "guest": "Ti", "share": 0.4, "nitrogen": 0}, "what": "one periodic stack of amorphous Ge₀.₆Ti₀.₄O₂ and GaN(0001), with two interfaces", "formula": "Ga120Ti16Ge24H18N120O89", "method": "Quenched from the melt with the learned potential PET-MAD, and partly relaxed in r²SCAN with the channel's inner planes held. The barriers use this stack's line-up, HSE06 edges for the channel, and dielectric-dependent PBE0 edges for the vibrating glass. The channel is two mirrored halves, whose backs are capped with hydrogen and face each other across a gap.", "check_against_measurements": {"summary": "Barriers for holes were compared with 18 photoemission values from three groups, mostly of simple oxides on GaN. A change of insulator within one group's values was 0.63 eV off, against 1.03 eV for predicting no change, but among the metal oxides alone it was hardly better than predicting no change. Barriers for electrons failed the same check (1.6 eV off, no better than no change), and oxynitrides, the interface's own dipole and the other properties are unchecked.", "properties": {"barrier for holes": {"bar": "missed, with an error in a change of 0.63 eV, where 0.5 was allowed and predicting no change gives 1.03", "least_change_taken_as_resolved": "0.65 eV"}}, "failed": {"barrier for electrons": "an error in a change of 1.63 eV, against a bar of 0.50 and 1.60 for predicting no change"}}, "known_limit": "Against 12 measured cases on GaN and SiC, ten of this method's conduction edges were within about 0.8 eV, as often high as low. MgO's was about 3 eV too low, and that of an oxide of Al and Ti 1.5 eV too high. So a change in the barrier for electrons between insulators was no better than predicting none.", "caveats": ["By our own rule, a cell is partly crystallised if its cations' strongest Bragg peak is over half a perfect crystal's. Glassy ones have 0.15 to 0.4 of it, and some lie between.", "The hybrid's gaps of these glasses can miss those of real films by about 2 eV either way. Silica's is 9.9 eV against a measured 8.9 (Afanas'ev and Stesmans, 2000), and MgO's barriers on GaN are 2.3 eV for holes and 0.1 for electrons, against a measured 1.2 and 2.8 (Supardan and colleagues, 2019)."], "quench_ps": 13.8, "partly_crystallised": false, "strongest_bragg_peak_of_the_cations": 0.198, "barriers_ev": {"electrons": 1.424, "holes": 1.958}, "r2scan_gap_at_one_k_point_ev": 2.427, "largest_force_left_ev_angstrom": 0.08, "structure_from_learned_potential": {"lattice_angstrom": [[9.567, 5.524, 0.0], [-9.567, 5.524, 0.0], [0.0, 0.0, 49.626]], "sites_fractional": [["Ga", 0.9976, 0.5025, 0.5661], ["Ga", 0.1719, 0.8363, 0.5665], ["Ga", 0.0032, 0.0065, 0.5665], ["Ga", 0.1667, 0.3373, 0.5654], ["Ga", 0.3322, 0.6708, 0.5649], ["Ga", 0.3311, 0.1653, 0.5664], ["Ga", 0.4991, 0.5047, 0.5637], ["Ga", 0.6716, 0.8364, 0.5638], ["Ga", 0.5029, 0.0106, 0.5638], ["Ga", 0.6651, 0.3313, 0.5659], ["Ga", 0.8327, 0.668, 0.565], ["Ga", 0.8312, 0.1641, 0.5648], ["N", 0.1658, 0.6676, 0.5526], ["N", 0.3311, 0.0021, 0.5514], ["N", 0.1669, 0.1713, 0.5524], ["N", 0.3333, 0.5052, 0.5518], ["N", 0.5024, 0.8385, 0.5539], ["N", 0.4982, 0.3351, 0.5537], ["N", 0.668, 0.6682, 0.5516], ["N", 0.8361, 0.0005, 0.5512], ["N", 0.6715, 0.1721, 0.5509], ["N", 0.8313, 0.502, 0.5522], ["N", 0.0022, 0.8358, 0.5546], ["N", 0.9976, 0.3349, 0.5533], ["Ga", 0.1659, 0.6667, 0.5133], ["Ga", 0.3324, 0.0004, 0.5129], ["Ga", 0.1666, 0.1671, 0.5134], ["Ga", 0.3328, 0.5003, 0.5128], ["Ga", 0.5003, 0.8342, 0.5133], ["Ga", 0.4997, 0.3327, 0.5137], ["Ga", 0.6673, 0.6667, 0.5125], ["Ga", 0.8345, 0.0006, 0.5127], ["Ga", 0.668, 0.168, 0.5125], ["Ga", 0.833, 0.4999, 0.5133], ["Ga", 0.0008, 0.8341, 0.514], ["Ga", 0.9995, 0.3336, 0.5136], ["N", 0.0, 0.5, 0.5002], ["N", 0.1667, 0.8333, 0.5002], ["N", 0.0, 0.0, 0.5002], ["N", 0.1667, 0.3333, 0.5002], ["N", 0.3333, 0.6667, 0.5002], ["N", 0.3333, 0.1667, 0.5002], ["N", 0.5, 0.5, 0.5002], ["N", 0.6667, 0.8333, 0.5002], ["N", 0.5, 0.0, 0.5002], ["N", 0.6667, 0.3333, 0.5002], ["N", 0.8333, 0.6667, 0.5002], ["N", 0.8333, 0.1667, 0.5002], ["Ga", 0.0, 0.5, 0.4607], ["Ga", 0.1667, 0.8333, 0.4607], ["Ga", 0.0, 0.0, 0.4607], ["Ga", 0.1667, 0.3333, 0.4607], ["Ga", 0.3333, 0.6667, 0.4607], ["Ga", 0.3333, 0.1667, 0.4607], ["Ga", 0.5, 0.5, 0.4607], ["Ga", 0.6667, 0.8333, 0.4607], ["Ga", 0.5, 0.0, 0.4607], ["Ga", 0.6667, 0.3333, 0.4607], ["Ga", 0.8333, 0.6667, 0.4607], ["Ga", 0.8333, 0.1667, 0.4607], ["N", 0.1667, 0.6667, 0.4478], ["N", 0.3333, 1.0, 0.4478], ["N", 0.1667, 0.1667, 0.4478], ["N", 0.3333, 0.5, 0.4478], ["N", 0.5, 0.8333, 0.4478], ["N", 0.5, 0.3333, 0.4478], ["N", 0.6667, 0.6667, 0.4478], ["N", 0.8333, 1.0, 0.4478], ["N", 0.6667, 0.1667, 0.4478], ["N", 0.8333, 0.5, 0.4478], ["N", 0.0, 0.8333, 0.4478], ["N", 1.0, 0.3333, 0.4478], ["Ga", 0.1667, 0.6667, 0.4084], ["Ga", 0.3333, 1.0, 0.4084], ["Ga", 0.1667, 0.1667, 0.4084], ["Ga", 0.3333, 0.5, 0.4084], ["Ga", 0.5, 0.8333, 0.4084], ["Ga", 0.5, 0.3333, 0.4084], ["Ga", 0.6667, 0.6667, 0.4084], ["Ga", 0.8333, 1.0, 0.4084], ["Ga", 0.6667, 0.1667, 0.4084], ["Ga", 0.8333, 0.5, 0.4084], ["Ga", 0.0, 0.8333, 0.4084], ["Ga", 1.0, 0.3333, 0.4084], ["N", 0.0, 0.5, 0.3955], ["N", 0.1667, 0.8333, 0.3955], ["N", 0.0, 0.0, 0.3955], ["N", 0.1667, 0.3333, 0.3955], ["N", 0.3333, 0.6667, 0.3955], ["N", 0.3333, 0.1667, 0.3955], ["N", 0.5, 0.5, 0.3955], ["N", 0.6667, 0.8333, 0.3955], ["N", 0.5, 0.0, 0.3955], ["N", 0.6667, 0.3333, 0.3955], ["N", 0.8333, 0.6667, 0.3955], ["N", 0.8333, 0.1667, 0.3955], ["Ga", 0.0, 0.5, 0.356], ["Ga", 0.1667, 0.8333, 0.356], ["Ga", 0.0, 0.0, 0.356], ["Ga", 0.1667, 0.3333, 0.356], ["Ga", 0.3333, 0.6667, 0.356], ["Ga", 0.3333, 0.1667, 0.356], ["Ga", 0.5, 0.5, 0.356], ["Ga", 0.6667, 0.8333, 0.356], ["Ga", 0.5, 0.0, 0.356], ["Ga", 0.6667, 0.3333, 0.356], ["Ga", 0.8333, 0.6667, 0.356], ["Ga", 0.8333, 0.1667, 0.356], ["N", 0.1667, 0.6667, 0.3431], ["N", 0.3333, 1.0, 0.3431], ["N", 0.1667, 0.1667, 0.3431], ["N", 0.3333, 0.5, 0.3431], ["N", 0.5, 0.8333, 0.3431], ["N", 0.5, 0.3333, 0.3431], ["N", 0.6667, 0.6667, 0.3431], ["N", 0.8333, 1.0, 0.3431], ["N", 0.6667, 0.1667, 0.3431], ["N", 0.8333, 0.5, 0.3431], ["N", 0.0, 0.8333, 0.3431], ["N", 1.0, 0.3333, 0.3431], ["H", 0.3333, 1.0, 0.3226], ["H", 0.1667, 0.1667, 0.3226], ["H", 0.3333, 0.5, 0.3226], ["H", 0.5, 0.8333, 0.3226], ["H", 0.6667, 0.6667, 0.3226], ["H", 0.6667, 0.1667, 0.3226], ["H", 0.8333, 0.5, 0.3226], ["H", 0.0, 0.8333, 0.3226], ["H", 1.0, 0.3333, 0.3226], ["Ga", 0.9989, 0.5015, 0.0016], ["Ga", 0.1686, 0.8323, 0.0016], ["Ga", 0.9985, 0.9941, 0.9971], ["Ga", 0.165, 0.3368, 0.9981], ["Ga", 0.3364, 0.6687, 0.0016], ["Ga", 0.3297, 0.1658, 0.0001], ["Ga", 0.5004, 0.4989, 0.9989], ["Ga", 0.6686, 0.8342, 0.0008], ["Ga", 0.4987, 0.9998, 0.0019], ["Ga", 0.6628, 0.332, 0.0021], ["Ga", 0.8321, 0.6669, 0.0005], ["Ga", 0.8325, 0.167, 0.0006], ["N", 0.1672, 0.6645, 0.0142], ["N", 0.3338, 0.0018, 0.0134], ["N", 0.1611, 0.1665, 0.0111], ["N", 0.3338, 0.4986, 0.0123], ["N", 0.5025, 0.8365, 0.0143], ["N", 0.4973, 0.3326, 0.0137], ["N", 0.6645, 0.6654, 0.013], ["N", 0.8367, 0.0018, 0.0123], ["N", 0.6651, 0.1663, 0.0138], ["N", 0.8304, 0.4981, 0.0131], ["N", 0.0011, 0.8327, 0.0133], ["N", 0.9991, 0.3342, 0.0129], ["Ga", 0.167, 0.6665, 0.0529], ["Ga", 0.3336, 0.0007, 0.0526], ["Ga", 0.165, 0.1664, 0.0511], ["Ga", 0.3335, 0.4991, 0.0518], ["Ga", 0.5007, 0.8338, 0.0529], ["Ga", 0.4992, 0.3334, 0.0525], ["Ga", 0.6659, 0.666, 0.0521], ["Ga", 0.8346, 0.0003, 0.0518], ["Ga", 0.6667, 0.1665, 0.0528], ["Ga", 0.8331, 0.5001, 0.0525], ["Ga", 0.0001, 0.8339, 0.0522], ["Ga", 0.0006, 0.3334, 0.0521], ["N", 0.0, 0.5, 0.0652], ["N", 0.1667, 0.8333, 0.0652], ["N", 0.0, 0.0, 0.0652], ["N", 0.1667, 0.3333, 0.0652], ["N", 0.3333, 0.6667, 0.0652], ["N", 0.3333, 0.1667, 0.0652], ["N", 0.5, 0.5, 0.0652], ["N", 0.6667, 0.8333, 0.0652], ["N", 0.5, 0.0, 0.0652], ["N", 0.6667, 0.3333, 0.0652], ["N", 0.8333, 0.6667, 0.0652], ["N", 0.8333, 0.1667, 0.0652], ["Ga", 0.0, 0.5, 0.1047], ["Ga", 0.1667, 0.8333, 0.1047], ["Ga", 0.0, 0.0, 0.1047], ["Ga", 0.1667, 0.3333, 0.1047], ["Ga", 0.3333, 0.6667, 0.1047], ["Ga", 0.3333, 0.1667, 0.1047], ["Ga", 0.5, 0.5, 0.1047], ["Ga", 0.6667, 0.8333, 0.1047], ["Ga", 0.5, 0.0, 0.1047], ["Ga", 0.6667, 0.3333, 0.1047], ["Ga", 0.8333, 0.6667, 0.1047], ["Ga", 0.8333, 0.1667, 0.1047], ["N", 0.1667, 0.6667, 0.1176], ["N", 0.3333, 1.0, 0.1176], ["N", 0.1667, 0.1667, 0.1176], ["N", 0.3333, 0.5, 0.1176], ["N", 0.5, 0.8333, 0.1176], ["N", 0.5, 0.3333, 0.1176], ["N", 0.6667, 0.6667, 0.1176], ["N", 0.8333, 1.0, 0.1176], ["N", 0.6667, 0.1667, 0.1176], ["N", 0.8333, 0.5, 0.1176], ["N", 0.0, 0.8333, 0.1176], ["N", 1.0, 0.3333, 0.1176], ["Ga", 0.1667, 0.6667, 0.157], ["Ga", 0.3333, 1.0, 0.157], ["Ga", 0.1667, 0.1667, 0.157], ["Ga", 0.3333, 0.5, 0.157], ["Ga", 0.5, 0.8333, 0.157], ["Ga", 0.5, 0.3333, 0.157], ["Ga", 0.6667, 0.6667, 0.157], ["Ga", 0.8333, 1.0, 0.157], ["Ga", 0.6667, 0.1667, 0.157], ["Ga", 0.8333, 0.5, 0.157], ["Ga", 0.0, 0.8333, 0.157], ["Ga", 1.0, 0.3333, 0.157], ["N", 0.0, 0.5, 0.1699], ["N", 0.1667, 0.8333, 0.1699], ["N", 0.0, 0.0, 0.1699], ["N", 0.1667, 0.3333, 0.1699], ["N", 0.3333, 0.6667, 0.1699], ["N", 0.3333, 0.1667, 0.1699], ["N", 0.5, 0.5, 0.1699], ["N", 0.6667, 0.8333, 0.1699], ["N", 0.5, 0.0, 0.1699], ["N", 0.6667, 0.3333, 0.1699], ["N", 0.8333, 0.6667, 0.1699], ["N", 0.8333, 0.1667, 0.1699], ["Ga", 0.0, 0.5, 0.2093], ["Ga", 0.1667, 0.8333, 0.2093], ["Ga", 0.0, 0.0, 0.2093], ["Ga", 0.1667, 0.3333, 0.2093], ["Ga", 0.3333, 0.6667, 0.2093], ["Ga", 0.3333, 0.1667, 0.2093], ["Ga", 0.5, 0.5, 0.2093], ["Ga", 0.6667, 0.8333, 0.2093], ["Ga", 0.5, 0.0, 0.2093], ["Ga", 0.6667, 0.3333, 0.2093], ["Ga", 0.8333, 0.6667, 0.2093], ["Ga", 0.8333, 0.1667, 0.2093], ["N", 0.1667, 0.6667, 0.2222], ["N", 0.3333, 1.0, 0.2222], ["N", 0.1667, 0.1667, 0.2222], ["N", 0.3333, 0.5, 0.2222], ["N", 0.5, 0.8333, 0.2222], ["N", 0.5, 0.3333, 0.2222], ["N", 0.6667, 0.6667, 0.2222], ["N", 0.8333, 1.0, 0.2222], ["N", 0.6667, 0.1667, 0.2222], ["N", 0.8333, 0.5, 0.2222], ["N", 0.0, 0.8333, 0.2222], ["N", 1.0, 0.3333, 0.2222], ["H", 0.3333, 1.0, 0.2428], ["H", 0.1667, 0.1667, 0.2428], ["H", 0.3333, 0.5, 0.2428], ["H", 0.5, 0.8333, 0.2428], ["H", 0.6667, 0.6667, 0.2428], ["H", 0.6667, 0.1667, 0.2428], ["H", 0.8333, 0.5, 0.2428], ["H", 0.0, 0.8333, 0.2428], ["H", 1.0, 0.3333, 0.2428], ["O", 0.4814, 0.2041, 0.6452], ["O", 0.6333, 0.5522, 0.6487], ["O", 0.4974, 0.5696, 0.5996], ["O", 0.1582, 0.366, 0.9614], ["Ge", 0.7386, 0.6605, 0.8916], ["O", 0.8178, 0.9769, 0.6507], ["O", 0.5317, 0.0022, 0.9626], ["O", 0.3131, 0.5695, 0.6523], ["O", 0.7168, 0.8311, 0.6008], ["O", 0.96, 0.3323, 0.9191], ["O", 0.8091, 0.7938, 0.9157], ["Ti", 0.682, 0.4475, 0.6755], ["Ge", 0.7174, 0.2769, 0.8376], ["O", 0.1198, 0.4937, 0.8768], ["Ge", 0.5211, 0.5389, 0.7672], ["O", 0.6796, 0.0244, 0.6918], ["Ge", 0.8156, 0.7933, 0.8318], ["Ti", 0.2088, 0.421, 0.7996], ["O", 0.061, 0.9792, 0.7877], ["Ge", 0.6699, 0.1704, 0.9496], ["O", 0.3473, 0.884, 0.7044], ["Ge", 0.6564, 0.6655, 0.62], ["O", 0.8241, 0.7079, 0.8604], ["O", 0.2211, 0.3481, 0.7077], ["Ge", 0.5134, 0.8294, 0.9515], ["O", 0.5807, 0.5552, 0.7342], ["O", 0.702, 0.9508, 0.8742], ["O", 0.3756, 0.4068, 0.6376], ["O", 0.0204, 0.3689, 0.7382], ["O", 0.485, 0.073, 0.7549], ["O", 0.5909, 0.737, 0.6455], ["O", 0.8732, 0.7562, 0.7474], ["O", 0.9963, 0.0251, 0.6032], ["O", 0.6203, 0.9751, 0.7893], ["O", 0.3346, 0.1718, 0.9634], ["O", 0.509, 0.4743, 0.9622], ["O", 0.2225, 0.1655, 0.6664], ["Ge", 0.0865, 0.4422, 0.9421], ["Ti", 0.6297, 0.3128, 0.894], ["O", 0.8359, 0.6604, 0.9644], ["O", 0.3435, 0.4503, 0.774], ["Ti", 0.351, 0.0149, 0.7281], ["O", 0.5604, 0.2389, 0.8574], ["O", 0.9324, 0.9764, 0.8352], ["Ge", 0.2338, 0.5997, 0.8524], ["O", 0.8058, 0.4441, 0.8232], ["O", 0.3252, 0.1804, 0.8027], ["O", 0.7915, 0.1116, 0.6003], ["Ti", 0.0413, 0.8425, 0.7663], ["Ti", 0.5488, 0.8013, 0.8], ["O", 0.1765, 0.3836, 0.6012], ["O", 0.5734, 0.6447, 0.8872], ["O", 0.626, 0.295, 0.9639], ["O", 0.2928, 0.1698, 0.6021], ["O", 0.9866, 0.9608, 0.9606], ["Ti", 0.7878, 0.5351, 0.7951], ["Ge", 0.615, 0.1233, 0.7792], ["Ge", 0.8286, 0.4956, 0.6167], ["Ge", 0.4756, 0.3152, 0.9496], ["Ge", 0.9347, 0.3893, 0.7652], ["Ti", 0.3937, 0.1231, 0.8291], ["O", 0.9863, 0.5357, 0.6023], ["O", 0.6623, 0.194, 0.9155], ["O", 0.5892, 0.2017, 0.8082], ["Ge", 0.243, 0.7802, 0.8083], ["O", 0.7806, 0.5771, 0.7], ["O", 0.8224, 0.1989, 0.9643], ["O", 0.3895, 0.7376, 0.8647], ["Ge", 0.5501, 0.1091, 0.6287], ["O", 0.8235, 0.4813, 0.6514], ["O", 0.1493, 0.6754, 0.8356], ["O", 0.6761, 0.2935, 0.6915], ["O", 0.7498, 0.8072, 0.7009], ["Ge", 0.9643, 0.345, 0.8841], ["Ge", 0.7489, 0.6801, 0.7224], ["Ge", 0.0919, 0.3966, 0.7063], ["O", 0.8725, 0.5075, 0.7661], ["O", 0.2797, 0.5007, 0.8319], ["Ti", 0.8402, 0.0643, 0.852], ["O", 0.3553, 0.1712, 0.7155], ["Ti", 0.6782, 0.8748, 0.6766], ["O", 0.1204, 0.7543, 0.7842], ["O", 0.1792, 0.6078, 0.9254], ["O", 0.4769, 0.4178, 0.6861], ["O", 0.2118, 0.7388, 0.6547], ["Ti", 0.3327, 0.2234, 0.6355], ["O", 0.6553, 0.7904, 0.8284], ["O", 0.2038, 0.8328, 0.9659], ["O", 0.7951, 0.6397, 0.6043], ["O", 0.6639, 0.8406, 0.964], ["O", 0.8594, 0.7198, 0.805], ["O", 0.3578, 0.951, 0.8184], ["O", 0.0619, 0.4425, 0.7905], ["O", 0.7835, 0.2265, 0.767], ["Ti", 0.308, 0.7285, 0.6842], ["O", 0.728, 0.5007, 0.8988], ["Ti", 0.1425, 0.0988, 0.8159], ["O", 0.9709, 0.1993, 0.8723], ["Ge", 0.3099, 0.2671, 0.6945], ["O", 0.5046, 0.8376, 0.9171], ["O", 0.5897, 0.7168, 0.7744], ["Ge", 0.8417, 0.0037, 0.6162], ["O", 0.4618, 0.9268, 0.6374], ["O", 0.6845, 0.3536, 0.6025], ["O", 0.1133, 0.2427, 0.8108], ["O", 0.9552, 0.3013, 0.6841], ["O", 0.7125, 0.1763, 0.6442], ["Ge", 0.2961, 0.8002, 0.6241], ["Ge", 0.3165, 0.5113, 0.6185], ["O", 0.5019, 0.0923, 0.5954], ["Ti", 0.4712, 0.5676, 0.6664], ["O", 0.364, 0.6956, 0.9654], ["Ge", 0.1132, 0.6974, 0.9439], ["O", 0.325, 0.6746, 0.6039], ["O", 0.2312, 0.0745, 0.8463], ["O", 0.607, 0.4748, 0.7875], ["O", 0.2096, 0.8526, 0.6027], ["O", 0.8098, 0.3367, 0.8718], ["O", 0.7787, 0.159, 0.832], ["O", 0.1784, 0.928, 0.7418], ["O", 0.0118, 0.5258, 0.9636], ["O", 0.3575, 0.7205, 0.7984], ["Ge", 0.9153, 0.8042, 0.943], ["O", 0.1791, 0.578, 0.702], ["Ti", 0.7641, 0.2044, 0.679], ["Ti", 0.5442, 0.791, 0.8848], ["O", 0.4796, 0.718, 0.6882], ["O", 0.0231, 0.7547, 0.924], ["O", 0.4848, 0.2935, 0.915]]}, "structure_after_r2scan": {"lattice_angstrom": [[9.567, 5.524, 0.0], [-9.567, 5.524, 0.0], [0.0, 0.0, 49.626]], "sites_fractional": [["Ga", 0.9995, 0.501, 0.5656], ["Ga", 0.1724, 0.8343, 0.567], ["Ga", 0.0041, 0.0042, 0.5664], ["Ga", 0.167, 0.3362, 0.5655], ["Ga", 0.3333, 0.6696, 0.5651], ["Ga", 0.3318, 0.1645, 0.5662], ["Ga", 0.4994, 0.5031, 0.5635], ["Ga", 0.6729, 0.8344, 0.5641], ["Ga", 0.5038, 0.0079, 0.5641], ["Ga", 0.6675, 0.331, 0.5649], ["Ga", 0.834, 0.6661, 0.5648], ["Ga", 0.8318, 0.1614, 0.5651], ["N", 0.1676, 0.667, 0.5525], ["N", 0.3323, 0.0007, 0.5518], ["N", 0.168, 0.1703, 0.5526], ["N", 0.334, 0.5042, 0.5519], ["N", 0.5036, 0.8363, 0.5539], ["N", 0.4993, 0.3341, 0.5535], ["N", 0.6688, 0.6663, 0.5517], ["N", 0.8368, 0.9983, 0.5512], ["N", 0.6717, 0.1695, 0.5511], ["N", 0.8334, 0.5014, 0.5518], ["N", 0.0033, 0.834, 0.5544], ["N", 0.998, 0.3327, 0.5532], ["Ga", 0.1664, 0.6669, 0.5133], ["Ga", 0.3325, 0.0001, 0.5131], ["Ga", 0.1667, 0.1671, 0.5135], ["Ga", 0.3328, 0.5003, 0.5128], ["Ga", 0.5005, 0.834, 0.5134], ["Ga", 0.4996, 0.3327, 0.5135], ["Ga", 0.6675, 0.6667, 0.5125], ["Ga", 0.8345, 0.0003, 0.5127], ["Ga", 0.668, 0.1674, 0.5126], ["Ga", 0.8334, 0.5001, 0.513], ["Ga", 0.001, 0.8339, 0.514], ["Ga", 0.9994, 0.3331, 0.5136], ["N", 0.0, 0.5, 0.5002], ["N", 0.1667, 0.8333, 0.5002], ["N", 0.0, 0.0, 0.5002], ["N", 0.1667, 0.3333, 0.5002], ["N", 0.3333, 0.6667, 0.5002], ["N", 0.3333, 0.1667, 0.5002], ["N", 0.5, 0.5, 0.5002], ["N", 0.6667, 0.8333, 0.5002], ["N", 0.5, 0.0, 0.5002], ["N", 0.6667, 0.3333, 0.5002], ["N", 0.8333, 0.6667, 0.5002], ["N", 0.8333, 0.1667, 0.5002], ["Ga", 0.0, 0.5, 0.4607], ["Ga", 0.1667, 0.8333, 0.4607], ["Ga", 0.0, 0.0, 0.4607], ["Ga", 0.1667, 0.3333, 0.4607], ["Ga", 0.3333, 0.6667, 0.4607], ["Ga", 0.3333, 0.1667, 0.4607], ["Ga", 0.5, 0.5, 0.4607], ["Ga", 0.6667, 0.8333, 0.4607], ["Ga", 0.5, 0.0, 0.4607], ["Ga", 0.6667, 0.3333, 0.4607], ["Ga", 0.8333, 0.6667, 0.4607], ["Ga", 0.8333, 0.1667, 0.4607], ["N", 0.1667, 0.6667, 0.4478], ["N", 0.3333, 1.0, 0.4478], ["N", 0.1667, 0.1667, 0.4478], ["N", 0.3333, 0.5, 0.4478], ["N", 0.5, 0.8333, 0.4478], ["N", 0.5, 0.3333, 0.4478], ["N", 0.6667, 0.6667, 0.4478], ["N", 0.8333, 1.0, 0.4478], ["N", 0.6667, 0.1667, 0.4478], ["N", 0.8333, 0.5, 0.4478], ["N", 0.0, 0.8333, 0.4478], ["N", 1.0, 0.3333, 0.4478], ["Ga", 0.1667, 0.6667, 0.4084], ["Ga", 0.3333, 1.0, 0.4084], ["Ga", 0.1667, 0.1667, 0.4084], ["Ga", 0.3333, 0.5, 0.4084], ["Ga", 0.5, 0.8333, 0.4084], ["Ga", 0.5, 0.3333, 0.4084], ["Ga", 0.6667, 0.6667, 0.4084], ["Ga", 0.8333, 1.0, 0.4084], ["Ga", 0.6667, 0.1667, 0.4084], ["Ga", 0.8333, 0.5, 0.4084], ["Ga", 0.0, 0.8333, 0.4084], ["Ga", 1.0, 0.3333, 0.4084], ["N", 0.0, 0.5, 0.3955], ["N", 0.1667, 0.8333, 0.3955], ["N", 0.0, 0.0, 0.3955], ["N", 0.1667, 0.3333, 0.3955], ["N", 0.3333, 0.6667, 0.3955], ["N", 0.3333, 0.1667, 0.3955], ["N", 0.5, 0.5, 0.3955], ["N", 0.6667, 0.8333, 0.3955], ["N", 0.5, 0.0, 0.3955], ["N", 0.6667, 0.3333, 0.3955], ["N", 0.8333, 0.6667, 0.3955], ["N", 0.8333, 0.1667, 0.3955], ["Ga", 0.0, 0.5, 0.356], ["Ga", 0.1667, 0.8333, 0.356], ["Ga", 0.0, 0.0, 0.356], ["Ga", 0.1667, 0.3333, 0.356], ["Ga", 0.3333, 0.6667, 0.356], ["Ga", 0.3333, 0.1667, 0.356], ["Ga", 0.5, 0.5, 0.356], ["Ga", 0.6667, 0.8333, 0.356], ["Ga", 0.5, 0.0, 0.356], ["Ga", 0.6667, 0.3333, 0.356], ["Ga", 0.8333, 0.6667, 0.356], ["Ga", 0.8333, 0.1667, 0.356], ["N", 0.1667, 0.6667, 0.3431], ["N", 0.3333, 1.0, 0.3431], ["N", 0.1667, 0.1667, 0.3431], ["N", 0.3333, 0.5, 0.3431], ["N", 0.5, 0.8333, 0.3431], ["N", 0.5, 0.3333, 0.3431], ["N", 0.6667, 0.6667, 0.3431], ["N", 0.8333, 1.0, 0.3431], ["N", 0.6667, 0.1667, 0.3431], ["N", 0.8333, 0.5, 0.3431], ["N", 0.0, 0.8333, 0.3431], ["N", 1.0, 0.3333, 0.3431], ["H", 0.3333, 1.0, 0.3226], ["H", 0.1667, 0.1667, 0.3226], ["H", 0.3333, 0.5, 0.3226], ["H", 0.5, 0.8333, 0.3226], ["H", 0.6667, 0.6667, 0.3226], ["H", 0.6667, 0.1667, 0.3226], ["H", 0.8333, 0.5, 0.3226], ["H", 0.0, 0.8333, 0.3226], ["H", 1.0, 0.3333, 0.3226], ["Ga", 0.998, 0.5004, 0.0015], ["Ga", 0.1678, 0.831, 0.0012], ["Ga", 0.9972, 0.9928, 0.9969], ["Ga", 0.1641, 0.3361, 0.998], ["Ga", 0.3358, 0.6678, 0.001], ["Ga", 0.3287, 0.1645, 0.0001], ["Ga", 0.4998, 0.498, 0.9987], ["Ga", 0.6678, 0.8331, 0.0007], ["Ga", 0.4984, 0.9985, 0.0016], ["Ga", 0.6621, 0.331, 0.002], ["Ga", 0.8316, 0.666, 0.0005], ["Ga", 0.8318, 0.1664, 0.0006], ["N", 0.1669, 0.6635, 0.0139], ["N", 0.3333, 0.0004, 0.0131], ["N", 0.1603, 0.1655, 0.0109], ["N", 0.3334, 0.4981, 0.0121], ["N", 0.5016, 0.8353, 0.014], ["N", 0.4968, 0.3316, 0.0136], ["N", 0.6639, 0.6646, 0.0129], ["N", 0.8359, 0.0009, 0.0121], ["N", 0.6642, 0.1653, 0.0137], ["N", 0.8298, 0.4973, 0.013], ["N", 0.0009, 0.8321, 0.0131], ["N", 0.9985, 0.3335, 0.0128], ["Ga", 0.1671, 0.6664, 0.0527], ["Ga", 0.3335, 0.0004, 0.0525], ["Ga", 0.1648, 0.1663, 0.0511], ["Ga", 0.3334, 0.4992, 0.0517], ["Ga", 0.5004, 0.8336, 0.0528], ["Ga", 0.4992, 0.3334, 0.0525], ["Ga", 0.6657, 0.6659, 0.0521], ["Ga", 0.8345, 0.0001, 0.0517], ["Ga", 0.6665, 0.1664, 0.0528], ["Ga", 0.833, 0.5, 0.0525], ["Ga", 0.0001, 0.8339, 0.0521], ["Ga", 0.0005, 0.3334, 0.0522], ["N", 0.0, 0.5, 0.0652], ["N", 0.1667, 0.8333, 0.0652], ["N", 0.0, 0.0, 0.0652], ["N", 0.1667, 0.3333, 0.0652], ["N", 0.3333, 0.6667, 0.0652], ["N", 0.3333, 0.1667, 0.0652], ["N", 0.5, 0.5, 0.0652], ["N", 0.6667, 0.8333, 0.0652], ["N", 0.5, 0.0, 0.0652], ["N", 0.6667, 0.3333, 0.0652], ["N", 0.8333, 0.6667, 0.0652], ["N", 0.8333, 0.1667, 0.0652], ["Ga", 0.0, 0.5, 0.1047], ["Ga", 0.1667, 0.8333, 0.1047], ["Ga", 0.0, 0.0, 0.1047], ["Ga", 0.1667, 0.3333, 0.1047], ["Ga", 0.3333, 0.6667, 0.1047], ["Ga", 0.3333, 0.1667, 0.1047], ["Ga", 0.5, 0.5, 0.1047], ["Ga", 0.6667, 0.8333, 0.1047], ["Ga", 0.5, 0.0, 0.1047], ["Ga", 0.6667, 0.3333, 0.1047], ["Ga", 0.8333, 0.6667, 0.1047], ["Ga", 0.8333, 0.1667, 0.1047], ["N", 0.1667, 0.6667, 0.1176], ["N", 0.3333, 1.0, 0.1176], ["N", 0.1667, 0.1667, 0.1176], ["N", 0.3333, 0.5, 0.1176], ["N", 0.5, 0.8333, 0.1176], ["N", 0.5, 0.3333, 0.1176], ["N", 0.6667, 0.6667, 0.1176], ["N", 0.8333, 1.0, 0.1176], ["N", 0.6667, 0.1667, 0.1176], ["N", 0.8333, 0.5, 0.1176], ["N", 0.0, 0.8333, 0.1176], ["N", 1.0, 0.3333, 0.1176], ["Ga", 0.1667, 0.6667, 0.157], ["Ga", 0.3333, 1.0, 0.157], ["Ga", 0.1667, 0.1667, 0.157], ["Ga", 0.3333, 0.5, 0.157], ["Ga", 0.5, 0.8333, 0.157], ["Ga", 0.5, 0.3333, 0.157], ["Ga", 0.6667, 0.6667, 0.157], ["Ga", 0.8333, 1.0, 0.157], ["Ga", 0.6667, 0.1667, 0.157], ["Ga", 0.8333, 0.5, 0.157], ["Ga", 0.0, 0.8333, 0.157], ["Ga", 1.0, 0.3333, 0.157], ["N", 0.0, 0.5, 0.1699], ["N", 0.1667, 0.8333, 0.1699], ["N", 0.0, 0.0, 0.1699], ["N", 0.1667, 0.3333, 0.1699], ["N", 0.3333, 0.6667, 0.1699], ["N", 0.3333, 0.1667, 0.1699], ["N", 0.5, 0.5, 0.1699], ["N", 0.6667, 0.8333, 0.1699], ["N", 0.5, 0.0, 0.1699], ["N", 0.6667, 0.3333, 0.1699], ["N", 0.8333, 0.6667, 0.1699], ["N", 0.8333, 0.1667, 0.1699], ["Ga", 0.0, 0.5, 0.2093], ["Ga", 0.1667, 0.8333, 0.2093], ["Ga", 0.0, 0.0, 0.2093], ["Ga", 0.1667, 0.3333, 0.2093], ["Ga", 0.3333, 0.6667, 0.2093], ["Ga", 0.3333, 0.1667, 0.2093], ["Ga", 0.5, 0.5, 0.2093], ["Ga", 0.6667, 0.8333, 0.2093], ["Ga", 0.5, 0.0, 0.2093], ["Ga", 0.6667, 0.3333, 0.2093], ["Ga", 0.8333, 0.6667, 0.2093], ["Ga", 0.8333, 0.1667, 0.2093], ["N", 0.1667, 0.6667, 0.2222], ["N", 0.3333, 1.0, 0.2222], ["N", 0.1667, 0.1667, 0.2222], ["N", 0.3333, 0.5, 0.2222], ["N", 0.5, 0.8333, 0.2222], ["N", 0.5, 0.3333, 0.2222], ["N", 0.6667, 0.6667, 0.2222], ["N", 0.8333, 1.0, 0.2222], ["N", 0.6667, 0.1667, 0.2222], ["N", 0.8333, 0.5, 0.2222], ["N", 0.0, 0.8333, 0.2222], ["N", 1.0, 0.3333, 0.2222], ["H", 0.3333, 1.0, 0.2428], ["H", 0.1667, 0.1667, 0.2428], ["H", 0.3333, 0.5, 0.2428], ["H", 0.5, 0.8333, 0.2428], ["H", 0.6667, 0.6667, 0.2428], ["H", 0.6667, 0.1667, 0.2428], ["H", 0.8333, 0.5, 0.2428], ["H", 0.0, 0.8333, 0.2428], ["H", 1.0, 0.3333, 0.2428], ["O", 0.4981, 0.2086, 0.6457], ["O", 0.6307, 0.5337, 0.6478], ["O", 0.4977, 0.562, 0.6001], ["O", 0.1548, 0.364, 0.9612], ["Ge", 0.7378, 0.6554, 0.8907], ["O", 0.8232, 0.9672, 0.6509], ["O", 0.5311, 0.9997, 0.9622], ["O", 0.3249, 0.5705, 0.6524], ["O", 0.719, 0.8238, 0.601], ["O", 0.951, 0.3246, 0.9193], ["O", 0.8013, 0.7857, 0.9154], ["Ti", 0.677, 0.4171, 0.6738], ["Ge", 0.7086, 0.2652, 0.8371], ["O", 0.1143, 0.4696, 0.8772], ["Ge", 0.5196, 0.5282, 0.765], ["O", 0.6872, 0.007, 0.693], ["Ge", 0.8058, 0.7753, 0.8301], ["Ti", 0.209, 0.4093, 0.7981], ["O", 0.0559, 0.9646, 0.7834], ["Ge", 0.6688, 0.1686, 0.9493], ["O", 0.3525, 0.8585, 0.7039], ["Ge", 0.6593, 0.6562, 0.62], ["O", 0.8309, 0.7126, 0.8605], ["O", 0.2099, 0.3065, 0.7097], ["Ge", 0.5136, 0.8272, 0.9507], ["O", 0.5762, 0.5371, 0.732], ["O", 0.6864, 0.9304, 0.868], ["O", 0.3699, 0.3977, 0.6381], ["O", 0.9851, 0.3309, 0.7333], ["O", 0.4834, 0.0412, 0.7553], ["O", 0.5985, 0.7264, 0.6461], ["O", 0.8674, 0.7212, 0.747], ["O", 1.0, 0.0179, 0.6032], ["O", 0.6115, 0.952, 0.7939], ["O", 0.3333, 0.1687, 0.9633], ["O", 0.5056, 0.4712, 0.9619], ["O", 0.2275, 0.1444, 0.6656], ["Ge", 0.0801, 0.4369, 0.9417], ["Ti", 0.6228, 0.3046, 0.8933], ["O", 0.8328, 0.6572, 0.9643], ["O", 0.343, 0.4359, 0.7728], ["Ti", 0.3545, 0.987, 0.7274], ["O", 0.5515, 0.225, 0.8571], ["O", 0.9148, 0.961, 0.8309], ["Ge", 0.2249, 0.5763, 0.8524], ["O", 0.7923, 0.4307, 0.8222], ["O", 0.3203, 0.157, 0.8004], ["O", 0.7985, 0.1066, 0.6005], ["Ti", 0.0397, 0.8218, 0.7642], ["Ti", 0.5361, 0.7717, 0.7992], ["O", 0.1789, 0.3805, 0.6013], ["O", 0.5712, 0.6361, 0.8859], ["O", 0.6245, 0.293, 0.9636], ["O", 0.303, 0.1664, 0.6024], ["O", 0.9821, 0.9572, 0.9604], ["Ti", 0.7862, 0.5226, 0.7931], ["Ge", 0.6103, 0.0975, 0.7804], ["Ge", 0.8294, 0.4853, 0.6159], ["Ge", 0.474, 0.3125, 0.9494], ["Ge", 0.9246, 0.3607, 0.7633], ["Ti", 0.3809, 0.0993, 0.8281], ["O", 0.9889, 0.5302, 0.6018], ["O", 0.6576, 0.1877, 0.9152], ["O", 0.5796, 0.1798, 0.8083], ["Ge", 0.232, 0.7543, 0.8079], ["O", 0.7729, 0.549, 0.6983], ["O", 0.8207, 0.1975, 0.9643], ["O", 0.3783, 0.7169, 0.8648], ["Ge", 0.5466, 0.0921, 0.6306], ["O", 0.8228, 0.4625, 0.6503], ["O", 0.1383, 0.6487, 0.8352], ["O", 0.6854, 0.273, 0.6909], ["O", 0.7622, 0.791, 0.7003], ["Ge", 0.9529, 0.327, 0.8842], ["Ge", 0.748, 0.6552, 0.7209], ["Ge", 0.0908, 0.3675, 0.7051], ["O", 0.8607, 0.4766, 0.7646], ["O", 0.271, 0.4784, 0.8317], ["Ti", 0.8361, 0.0556, 0.8495], ["O", 0.3604, 0.1449, 0.7144], ["Ti", 0.6856, 0.8589, 0.6772], ["O", 0.1082, 0.7312, 0.7843], ["O", 0.1717, 0.6021, 0.9248], ["O", 0.4725, 0.3933, 0.6852], ["O", 0.1998, 0.7118, 0.6553], ["Ti", 0.3422, 0.2196, 0.6359], ["O", 0.6329, 0.7387, 0.826], ["O", 0.1991, 0.8284, 0.9654], ["O", 0.7959, 0.6304, 0.604], ["O", 0.6625, 0.8369, 0.9638], ["O", 0.8592, 0.7067, 0.8041], ["O", 0.3453, 0.9259, 0.8181], ["O", 0.0642, 0.4268, 0.786], ["O", 0.781, 0.1955, 0.769], ["Ti", 0.3086, 0.702, 0.683], ["O", 0.7251, 0.4934, 0.8968], ["Ti", 0.1356, 0.0809, 0.8121], ["O", 0.9556, 0.1775, 0.8736], ["Ge", 0.309, 0.2406, 0.6947], ["O", 0.5119, 0.838, 0.9162], ["O", 0.5812, 0.7068, 0.7705], ["Ge", 0.8457, 0.9965, 0.6165], ["O", 0.4439, 0.9136, 0.6411], ["O", 0.6868, 0.3437, 0.6015], ["O", 0.111, 0.2279, 0.808], ["O", 0.9678, 0.2811, 0.6801], ["O", 0.7099, 0.1503, 0.6447], ["Ge", 0.2852, 0.7872, 0.6252], ["Ge", 0.3192, 0.5081, 0.6186], ["O", 0.5017, 0.0697, 0.5974], ["Ti", 0.4775, 0.5519, 0.6665], ["O", 0.363, 0.6942, 0.9646], ["Ge", 0.107, 0.6929, 0.9435], ["O", 0.3263, 0.6714, 0.6042], ["O", 0.2145, 0.0527, 0.8433], ["O", 0.6066, 0.4673, 0.7856], ["O", 0.2016, 0.842, 0.6035], ["O", 0.8025, 0.3247, 0.8714], ["O", 0.787, 0.1627, 0.8306], ["O", 0.1783, 0.8982, 0.7398], ["O", 0.0072, 0.5215, 0.9634], ["O", 0.3432, 0.6915, 0.7973], ["Ge", 0.9099, 0.8005, 0.9427], ["O", 0.1902, 0.5499, 0.7021], ["Ti", 0.7733, 0.1834, 0.6788], ["Ti", 0.5375, 0.7791, 0.8837], ["O", 0.4878, 0.7002, 0.6886], ["O", 0.0175, 0.7511, 0.9236], ["O", 0.4822, 0.2907, 0.9148]]}, "definitions": "The barrier for holes is the channel's valence edge less the insulator's, and that for electrons is the insulator's conduction edge less the channel's. By our own rule, the glass's valence edge passes over one filled level for every 20 anions, which in oxides usually puts it 0.2 to 0.7 eV under the highest, and with nitrogen can put it further. Its conduction edge passes over up to as many empty levels that are spread over fewer than ten atoms.", "run_times": ["r²SCAN and HSE06 on the channel's crystal (4 atoms): 11 s on 16 vCPUs (Intel Xeon).", "melt, quench and vibrations of the glass with PET-MAD, 6 runs (111 atoms): 1,982 to 6,441 s each on 4 vCPUs (AMD EPYC).", "r²SCAN relaxation of the glass in the DFT code, 6 runs (111 atoms): 263 to 466 s each on 16 vCPUs (Intel Xeon).", "levels of the glass in the DFT code, once with HSE06 and twice with dielectric-dependent PBE0, 6 runs (111 atoms): 652 to 843 s each on 16 vCPUs (Intel Xeon).", "melt and quench of the insulator on the channel with PET-MAD, 10 runs (297 atoms): 1,392 to 2,674 s each on 16 vCPUs (AMD EPYC).", "r²SCAN relaxation of the stack in the DFT code, 10 runs (387 atoms): 371 to 1,513 s each on 16 vCPUs (AMD EPYC, Intel Xeon)."]}